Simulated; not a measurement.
{"formula": "CaAlTaO5", "space_group": "C2/c", "property": "point defect", "of": {"defect": "Ca vacancy"}, "method": {"name": "r²SCAN supercell at one k-point, searched from several starting structures in PBEsol, corrected for its size, and set against HSE06's band edges", "program": "VASP 6.6.1, with our DFT code for the band edges and the permittivity, and pydefect 0.10.1 for the correction"}, "notes": ["Charges from +2 to −2 were calculated, in a supercell of 80 atoms whose images lie 10.3 Å apart. There, at one mean-value k-point, away from Γ, VASP relaxed 40 defect structures with PBEsol, and then, with r²SCAN, the best at each charge that the defect held. A relaxation stops, often at its first step in the second functional, once it is predicted to gain under 4 meV more in the first or 8 meV in the second, and that gain is counted. One that runs out of steps may have up to 50 meV left. The size correction (after Kumagai and Oba) uses a static permittivity of 12 to 55 by axis.", "The band edges are HSE06's, by our DFT code, 5.5 eV apart. Aligned by the mean electrostatic potential, HSE06's valence-band top lies 0.76 eV below r²SCAN's, and its conduction-band bottom 0.31 eV above r²SCAN's, whose gap is 4.47 eV with the supercell's settings. These values leave out spin–orbit coupling, which narrows the ground state's gap by 0.05 eV. Unless it is said below, a deep level stays put while those edges move, so its depth changes by that edge's shift.", "Only the nearest neighbours are listed, so longer bonds may be left out.", "The remaining notes are on the crystal's structure and ground state.", "In a wide-gap oxide of Ti, V, Nb, Ta, Mo or W, the gap in r²SCAN is typically 0 to 15% below the measured edge of absorption, by our tests."], "caution": "Some of these results are doubtful; see the notes after them.", "structure": {"cell": {"a": 6.719, "b": 8.939, "c": 7.368, "beta": 114.4}, "sites": [["Ca", "4e", 0, 0.3325, 0.25], ["Al", "4e", 0, 0.6835, 0.25], ["Ta", "4a", 0, 0, 0], ["O", "4e", 0, 0.0744, 0.25], ["O", "8f", 0.1037, 0.2038, 0.6128], ["O", "8f", 0.1913, 0.4419, 0.9127]], "relaxed_in": "r²SCAN", "starting_structure": "a calculated one from the Materials Project"}, "values": {"stable_charges": null, "transition_levels": null, "formation_energy_with_fermi_level_at_valence_band_top_eV": null, "formation_energy_with_fermi_level_in_mid_gap_eV": null}, "ground_state": {"method": "r²SCAN", "program": "our DFT code", "energy_above_hull_meV_per_atom": 7, "magnetic_order": "none"}, "notes_on_the_results": {"notes": ["The defect's levels aren't settled, since at a charge of +2 the whole cell rearranged. Started from the same rearrangement, the perfect supercell gains nothing that matters in PBEsol, so the rearrangement is the defect's own, and reaches too far for this cell.", "The study goes on without counting those runs of the defect, so none of the numbers below is settled. As the Fermi level rises through the gap, the defect's charge goes from +2 to +1, then −1, then −2. (+2/+1) lies 0.13 eV above the valence-band top and 5.42 eV below the conduction-band bottom. (+1/−1) isn't settled: it comes out 0.97 eV above the valence-band top and 4.57 eV below the conduction-band bottom, but would move towards the trapped hole's level by as much as that one is too deep, divided by its change of charge. The crossing (+1/−2) doesn't depend on that, and lies 1.15 eV above the valence-band top. (−1/−2) lies 1.51 eV above the valence-band top and 4.04 eV below the conduction-band bottom: its hole traps itself on a pair of O that were 2.77 Å apart. That comes from the closed shell's own orbital, counted from the band edge, which avoids the self-interaction that spreads such a carrier. This level moves with that edge, so HSE06's shift is no part of its depth.", "At a charge of −2, its 7 nearest O (at first 2.31 to 2.72 Å away) move by up to 0.2 Å outwards. At a charge of +1, with one unpaired electron and 95% of the atoms' spin on two O, one O atom nearby moves 1.3 Å, and then has 1 O at 1.37 Å, while one other O atom moves 0.8 Å towards the site. At a charge of +2, one O atom nearby moves 2.0 Å, and then has 2 O at 1.48 to 1.52 Å. At a charge of −1 the defect has the trapped hole. It is shared by two O, which close from 2.77 to 2.37 Å and hold 48% and 44% of its orbital.", "Formation energy, not settled: 1.17 eV with the Fermi level in mid-gap (3.14 eV at the valence-band top and −4.37 eV at the conduction-band bottom), under the conditions of growth that favour the defect most, with a chemical potential, counted from the element at 0 K, of −5.95 eV for Ca, in equilibrium with O₂ gas at 1000 K and 1 bar, solid Al₂O₃ from the Materials Project, solid CaTa₂O₆ from the Materials Project and solid Ca₂AlTaO₆ from OQMD. Under the conditions that favour it least, it costs 3.41 eV more. Where the energy is below zero, the defect would form until it had moved the Fermi level. These energies put the crystal 7 meV per atom above its competing phases of other formulas, which is within the functional's error, so it is taken as level with them, which narrows the chemical potentials' range or fixes them.", "At a charge of −1 the defect can capture an electron from the conduction-band bottom, which frees 4.04 eV. Its luminescence isn't settled, since its levels aren't, so these numbers are only for information. The atoms then move, by 4.2 amu^½ Å in mass-weighted distance, and give 1.62 eV to phonons, so the emission peaks at 2.42 eV. Of that relaxation, 0.40 eV is the correction for the cell's size, mostly for the ions' polarisation beyond it. The motion and its forces are only those within the cell. By the forces that set off that motion, the phonons' mean energy is 58 meV, and so the Huang–Rhys factor is 28. That makes the band 0.72 eV wide at half its height in the cold, and 0.80 eV at 300 K. The two states' parabolas cross 0.90 eV up, which is the classical barrier to capture without light. Any error in HSE06's gap passes into these energies.", "At a charge of +2 at least one starting structure didn't settle, or rearranged the whole cell, and is left out. At a charge of 0 or above, the vacancy's holes can bond the anions around it in many ways. So further starting structures brought those anions together, or moved one towards the empty site. The most promising new structures, if any, were also relaxed in r²SCAN, and count where it finds them clearly lower. A still lower one isn't ruled out. That near the valence-band top, and at so high a charge, (+2/+1) may not lie in the gap at all, given the error of the correction for the cell's size.", "These further numbers aren't settled. Another state at a charge of +2 isn't counted, since the whole cell rearranged. If it is counted, then by r²SCAN's own states, at +2, +1, 0, −1 and −2, without the trapped one, (+2/+1) lies 0.44 eV above the valence-band top."], "on_the_method": {"known_error": "This sort of defect wasn't checked systematically, but donors' levels deeper than 0.1 eV were 0.4 eV from measured ones on average, and anion vacancies' 0.6 eV; formation energies were 0.5 eV off for Schottky and Frenkel pairs, nearly all in halides, and a like calculation of neutral oxygen vacancies was 0.8 eV off."}}, "run_times": {"this_property": ["Our DFT code, r²SCAN single point (16 atoms, 48 k-points): 11 s on 4 vCPUs (Intel Xeon Platinum 8488C).", "Our DFT code, HSE06 single point with band energies (16 atoms, 30 k-points, bands at 2 k-points): 37 s on 16 vCPUs (AMD EPYC).", "Our DFT code, r²SCAN single point with band energies (16 atoms, 96 k-points, bands at 4 k-points): 16 s on 4 vCPUs (AMD EPYC).", "Our DFT code, r²SCAN DFPT Γ-point phonons, permittivity and Born charges with their ground state (16 atoms, 48 k-points, further k-points of its own for the field's response): 32 s on 16 vCPUs (AMD EPYC).", "pydefect, finite-size charge corrections, 43 runs: 2 to 3 s each on 4 vCPUs, summing to 1.9 min.", "Its runs, timed or not, include those on the perfect crystal, and any on an element, but not those behind its hull of competing phases."]}}